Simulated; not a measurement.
{"formula": "Fr2RbNbF6", "space_group": "Fm-3m", "property": "relaxed structure and formation energy", "method": {"name": "r²SCAN", "program": "dft", "known_error": "On oxides and halides in our tests, it missed measured formation enthalpies by 0.07 eV per atom and volumes by 1% on average."}, "notes": ["A learned potential took the relaxation's first steps, and DFT finished it. No distortion of lower symmetry was looked for, except any that an order of spins or orbitals brings, so the crystal may be unstable against one.", "The values with spin–orbit coupling rest on a further run, with no atom moved and the spins started along c. All the others leave it out.", "The hull is built from a list of measured and predicted phases of these elements, in the same method. Most of those were relaxed by a learned potential and then loosely by DFT, which in a few left the potential's cell as it was.", "Our list of phases has no other structure of this formula, so none was compared.", "Nearly all the compounds of Fr from which the hull is built are copies of like elements' compounds, so a missing competing phase is likelier than usual.", "Francium has no stable isotope, so this crystal is radioactive.", "Its gap is called direct or indirect in the zone of the magnetic cell, which is twice as large as the crystal's primitive cell and folds its bands.", "r²SCAN can choose the wrong magnetic order, or give one to a crystal that really has none."], "caution": "Some of these results are doubtful; see the notes after them.", "structure": {"cell": {"a": 9.533}, "sites": [["Fr", "8c", 0.25, 0.25, 0.25], ["Rb", "4a", 0, 0, 0], ["Nb", "4b", 0.5, 0.5, 0.5], ["F", "24e", 0.2809, 0, 0]], "relaxed_in": "r²SCAN", "before_relaxation": {"source": "a guess, made by putting other elements into another crystal's structure, with its cell estimated from like compounds, by learned potentials and a fit to DFT's volumes", "space_group": "Fm-3m", "cell": {"a": 9.57}, "sites": [["Fr", "8c", 0.25, 0.25, 0.25], ["Rb", "4a", 0, 0, 0], ["Nb", "4b", 0.5, 0.5, 0.5], ["F", "24e", 0.2814, 0, 0]]}}, "values": {"formation_energy_eV_per_atom": -3.02, "energy_above_hull_meV_per_atom": 16, "band_gap_eV": 0.8, "gap_is_direct": false, "least_direct_gap_eV": 0.81, "density_g_per_cm3": 5.66, "volume_Å3_per_atom": 21.66, "magnetic_order": "antiferromagnetic", "kind_of_order_is_decided_in_this_method": false, "net_moment_μB_per_formula_unit": 0.0, "formation_energy_with_spin_orbit_eV_per_atom": -3.02, "band_gap_with_spin_orbit_eV": 0.8, "dimensions_of_bonding": 3, "is_polar": false, "nearest_neighbours_Å": {"Nb–F": 2.09, "Rb–F": 2.68, "Fr–F": 3.38}, "neighbours": {"Fr": "12 F at 3.38 Å [FrF₁₂ cuboctahedron]", "Rb": "6 F at 2.68 Å [RbF₆ octahedron]", "Nb": "6 F at 2.09 Å [NbF₆ octahedron]", "F": "1 Nb at 2.09 Å, 1 Rb at 2.68 Å and 4 Fr at 3.38 Å"}, "lowest_mixture_of_other_formulas": [{"formula": "Fr2NbF6", "space_group": "P-3m1", "share_of_atoms": 0.675, "formation_energy_eV_per_atom": -3.239, "structure_is_by_analogy": true}, {"formula": "RbF", "space_group": "Fm-3m", "share_of_atoms": 0.2, "formation_energy_eV_per_atom": -2.87, "structure_is_from": "the Materials Project"}, {"formula": "FrF", "space_group": "Fm-3m", "share_of_atoms": 0.1, "formation_energy_eV_per_atom": -2.761, "structure_is_by_analogy": true}, {"formula": "Nb", "share_of_atoms": 0.025}], "energy_above_that_mixture_meV_per_atom": 16}, "notes_on_the_results": {"notes": ["The lowest orders that were compared lie within 1 meV per magnetic atom of each other, so in this method the crystal would order only below about 10 K, if at all, unless other pairs of spins couple more strongly.", "The formation energy is relative to bcc Fr (a calculated form, as the solid has never been made), bcc Rb, bcc Nb and F₂ molecules.", "The relaxed crystal is itself among the listed phases, one built by analogy with a form of Cs₂RbNbF₆.", "The magnetic order is undecided, since the lowest states are too close to rank with confidence.", "A distortion to a lower symmetry strains the crystal by up to 1.3% and shifts atoms by up to 0.03 Å, which is averaged out in the structure that is given. Before that averaging, Nb has 6 F (4 at 2.06 and 2 at 2.15 Å).", "Without a U, the gap in r²SCAN of a compound with moments on an open d shell can be several times too narrow."]}, "run_times": {"relaxation_and_ground_state": ["The learned potential PET-MAD, first guess at the structure, which DFT may not use (10 atoms): 17 s on 4 vCPUs (AMD EPYC).", "r²SCAN single point, 16 runs: from 3 s (10 atoms, 5×5×5 k-mesh, light settings) to 63 s (10 atoms, 200 k-points, spin-polarised) on 4 vCPUs, summing to 6.3 min.", "r²SCAN single point, 3 runs (20 atoms, spin-polarised): from 9 s (54 k-points, light settings) to 24 s (216 k-points) on 16 vCPUs (Intel Xeon), summing to 48 s.", "r²SCAN relaxation, 3 runs (spin-polarised): from 30 s (10 atoms, 6×6×6 k-mesh, 5 steps) to 61 s (10 atoms, 5×5×5 k-mesh, 6 steps) on 16 vCPUs (Intel Xeon), summing to 2.5 min.", "r²SCAN single point with band energies, 3 runs (20 atoms, spin-polarised): from 16 s (36 k-points, bands at 11 k-points) to 69 s (96 k-points, bands at 40 k-points) on 16 vCPUs (Intel Xeon), summing to 1.7 min.", "r²SCAN+SOC single point with band energies (20 atoms, 36 k-points, bands at 11 k-points): 4.3 min on 16 vCPUs (Intel Xeon).", "Together these used 2.9 vCPU-hours."]}}